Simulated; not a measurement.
{"formula": "RbKI2", "space_group": "R-3m", "property": "Bader charges", "method": {"name": "r²SCAN+rVV10, with Bader's analysis of the density", "program": "our DFT code", "known_error": "In our tests on over 100 crystals, our DFT code's and VASP's mean charges of an element differed by 0.01 e in the median, and by about 0.3 e at most, in perchlorates, where our DFT code's match a calculation with all the electrons."}, "notes": ["A Bader charge is not an oxidation state: in a salt it's usually smaller, and in an alloy it also counts how the atoms share the space.", "Our own script averages the atoms' charges, and gives any maximum of the density on a bond between two like atoms of a non-metal or metalloid to those atoms.", "The values leave out spin–orbit coupling.", "The remaining notes are on the crystal's structure and ground state.", "The gap of a halide in r²SCAN+rVV10 is typically 25 to 35% too narrow, by our tests.", "With spin–orbit coupling a gap in r²SCAN+rVV10 is usually too narrow, so it needn't be nearer the real one than the gap without."], "values": {"mean_charges_e": {"Rb": 0.82, "K": 0.83, "I": -0.83}, "mean_basin_volumes_Å3": {"Rb": 30.5, "K": 23.2, "I": 63.8}}, "structure": {"cell": {"a": 5.052, "c": 24.837}, "sites": [["Rb", "3a", 0, 0, 0], ["K", "3b", 0, 0, 0.5], ["I", "6c", 0, 0, 0.246]], "relaxed_in": "r²SCAN+rVV10", "starting_structure": "a calculated one from the Alexandria database"}, "ground_state": {"method": "r²SCAN+rVV10", "program": "our DFT code", "energy_above_hull_meV_per_atom": 1, "magnetic_order": "none"}, "run_times": {"this_property": ["Our DFT code, r²SCAN+rVV10 single point with Bader charges (4 atoms, 242 k-points): 8 s on 4 vCPUs (AMD EPYC)."]}}